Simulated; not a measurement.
{"material": "amorphous SiO₂/largely crystalline HfO₂ with an oxide layer of 75% Y and 25% Ta", "family": "dipole layers between amorphous silica and largely crystalline hafnia", "design": {"dopant": "Y", "codopant": "Ta", "share": 25}, "added_cations_1e14_per_cm2": {"Ta": 1.81, "Y": 5.44}, "method": "Learned potentials made this structure. NEP89 quenched the two films, and PET-MAD relaxed them, and then, with every mass set to 25 u, melted the middle of the stack at 5000 K, held it at 3200 K for 4.5 ps, cooled it to 1400 K in 9 ps and then to 100 K, and relaxed it. r²SCAN at 500 eV (PAW, Γ point, dipole correction) then relaxed it for up to 12 steps, towards 0.12 eV/Å. Atoms tagged 0 stayed where the potentials put them, and those tagged 2 moved as one body. The undoped stacks' and crystalline oxides' values were calculated beforehand in the DFT code, with the same PAW files. A threshold shift is the vacuum step of a blank, which is the same stack with a layer of HfO₂, less this stack's.", "check_against_measurements": "This method missed its check: for six elements, differences between mean shifts were 0.32 V off, where 0.25 was allowed and predicting no change gives 0.44. That supports a large change's direction, and not its size. The other quantities are unchecked. Measured with Y alone, in other stacks: −0.14 V for 0.1 nm of its oxide, and −0.22 V for 0.7 nm (Zheng et al., IEEE Transactions on Electron Devices, 2022).", "limits": "There is no silicon channel, gate metal or fixed charge, and the layer was put at the interface by hand. The potentials have no explicit long-range electrostatics. PET-MAD's energies favour large dipoles more than r²SCAN's do, so it probably exaggerates differences between layers. The slab's free faces can set its gap. The melt's height is fixed by an assumed volume for each oxide, which the added thickness mostly repeats.", "note": "This is one small glass. Its step scatters from glass to glass by 0.6 to 1.2 V, depending on the layer, so only the mean of many is a prediction. A state's shares are as the DFT code divides it among the atoms, and another division would give other shares.", "zero_of_the_shifts": "The blank only adds HfO₂ to HfO₂, which should shift nothing, yet its vacuum step lies 0.26 ± 0.05 V from that of the stack with no layer, for an unknown cause. So the zero of these shifts is unsure by about that much, and those from the blank were mostly more negative than the measured ones. This layer's mean shift is negative from the blank and positive from the stack with no layer, so the calculation doesn't show which way it moves a threshold.", "threshold_shift_of_all_cells_V": {"mean": -0.205, "standard_error": 0.072, "cells": 128, "mean_from_the_stack_with_no_layer": 0.06}, "r2SCAN": {"vacuum_step_hafnia_less_silica_eV": -2.206, "slab_gap_eV": 3.739, "highest_filled_state_shares": {"O": 0.96, "Si": 0.02, "Hf": 0.01, "Ta": 0.0, "Y": 0.01}, "lowest_empty_state_shares": {"O": 0.4, "Si": 0.0, "Hf": 0.59, "Ta": 0.0, "Y": 0.01}, "threshold_shift_V": 1.179, "largest_force_left_eV_per_angstrom": 0.068, "dopants": {"Ta": {"effective_coordination_number": 5.03, "oxygen_bond_angstrom": 1.959, "share_of_its_oxygens_on_Si": 0.25, "share_of_its_oxygens_on_Hf": 0.5}, "Y": {"effective_coordination_number": 5.45, "oxygen_bond_angstrom": 2.265, "share_of_its_oxygens_on_Si": 0.41, "share_of_its_oxygens_on_Hf": 0.66}}, "Si_O_Si_bridges": 39, "oxygens_on_one_Si": 18, "O_O_bonds": 0}, "structure_from_the_learned_potentials": {"cell_angstrom": [10.5, 10.5, 29.0], "elements": "O Si O Si O O O O O O Si O Si O O O O Si O Si O O O Si O O Si O O O O Si Si Si O O Si O Si O O O O O O O Si Si Si O Si O Si Si O Si O O O O Si O Si Si O O O O O O Si O O Hf O O O O O O O Hf O O Hf O O Hf Hf Hf Hf O O O O O Hf O O O O O Hf O Hf Hf Hf O Hf O Hf Hf O O O Hf O Hf Hf O O O O Hf O O O O O O Hf O O Hf O O Hf O O Hf Hf O O O O Ta O O O Y Y O O Y O Y O Y O Ta O O Y O O O", "tags": "1000110001011011010110111001100111110001110011100010011110000100000001001121121222111222111222112121122121211221121121122122122221122211211222111111111111111111111111", "positions_angstrom": [[0.359, 2.127, 12.835], [8.499, 0.38, 6.265], [6.005, 5.307, 7.857], [9.253, 5.872, 6.8], [4.516, 4.081, 9.732], [4.11, 8.347, 16.322], [2.183, 1.842, 8.046], [8.112, 10.235, 7.708], [0.698, 2.908, 6.125], [6.2, 9.115, 9.378], [9.8, 2.844, 6.972], [10.224, 6.382, 10.386], [0.972, 1.72, 9.132], [5.594, 0.103, 7.239], [0.188, 4.48, 11.913], [7.022, 3.656, 9.742], [1.512, 9.627, 7.714], [6.325, 8.049, 10.614], [10.091, 1.973, 8.309], [9.175, 7.31, 9.617], [4.55, 6.357, 14.637], [7.318, 10.379, 5.253], [6.958, 1.074, 9.559], [3.352, 7.342, 10.903], [6.676, 2.403, 11.97], [7.854, 5.862, 5.968], [1.434, 7.113, 5.951], [0.922, 9.192, 11.82], [6.411, 8.614, 12.153], [1.994, 0.681, 5.685], [9.397, 4.352, 7.339], [10.316, 2.693, 14.286], [10.347, 9.832, 10.789], [0.032, 2.95, 11.478], [3.353, 8.007, 12.389], [4.994, 6.997, 10.659], [5.011, 2.874, 6.05], [5.503, 6.865, 5.75], [4.252, 7.87, 5.758], [7.688, 7.182, 10.332], [1.696, 6.779, 15.61], [0.75, 0.37, 9.952], [9.069, 6.907, 8.063], [4.816, 9.271, 5.042], [9.767, 8.795, 9.673], [2.895, 8.312, 9.667], [4.703, 4.713, 14.357], [2.5, 8.381, 8.106], [2.096, 2.129, 6.441], [8.59, 2.023, 6.243], [3.174, 9.691, 16.049], [5.71, 4.23, 5.469], [5.738, 3.947, 8.733], [0.772, 5.92, 11.532], [10.35, 9.219, 14.442], [7.506, 2.269, 10.537], [0.702, 6.739, 12.91], [1.685, 7.072, 7.57], [0.053, 6.23, 5.832], [9.991, 10.393, 5.959], [1.025, 9.971, 6.184], [9.071, 2.519, 10.867], [6.66, 10.376, 8.42], [6.28, 5.552, 6.256], [3.852, 8.416, 7.224], [5.303, 1.534, 5.168], [3.381, 3.003, 6.016], [5.571, 2.79, 7.595], [1.128, 8.597, 5.356], [1.135, 2.826, 10.291], [5.718, 0.02, 5.615], [2.946, 6.941, 5.265], [8.392, 2.636, 19.445], [6.592, 1.558, 19.812], [6.403, 9.297, 22.138], [2.937, 9.308, 19.206], [1.026, 0.14, 20.367], [6.401, 4.051, 22.14], [5.161, 1.993, 14.619], [8.153, 3.724, 23.951], [8.153, 8.976, 23.951], [4.651, 5.165, 22.433], [1.695, 9.713, 16.669], [7.443, 0.515, 14.17], [10.392, 10.259, 16.208], [9.902, 9.299, 22.135], [1.16, 1.282, 23.898], [8.152, 10.414, 22.425], [9.826, 6.387, 19.723], [1.47, 8.429, 13.488], [7.889, 3.7, 17.671], [9.905, 1.324, 21.944], [4.654, 1.282, 23.898], [2.899, 4.052, 22.14], [6.935, 7.998, 18.219], [9.152, 6.186, 15.328], [4.653, 10.412, 22.426], [4.759, 0.437, 20.229], [1.15, 3.722, 23.958], [1.219, 2.718, 19.838], [8.228, 0.245, 20.344], [6.402, 6.575, 21.948], [2.902, 7.828, 23.53], [4.25, 5.122, 20.245], [2.901, 2.576, 23.525], [3.383, 6.264, 16.409], [9.902, 2.578, 23.526], [9.746, 6.529, 17.757], [10.066, 1.562, 19.839], [1.148, 8.976, 23.952], [1.152, 5.163, 22.433], [8.354, 9.487, 18.674], [6.66, 0.252, 18.301], [2.904, 1.329, 21.938], [3.41, 2.421, 18.627], [3.181, 7.472, 20.021], [4.648, 3.722, 23.954], [0.284, 5.289, 16.259], [2.817, 0.854, 19.777], [9.905, 4.048, 22.139], [8.145, 1.286, 23.895], [1.278, 5.666, 20.177], [1.158, 6.535, 23.902], [1.151, 10.415, 22.425], [8.162, 5.409, 20.193], [2.907, 6.578, 21.946], [2.9, 9.303, 22.143], [9.902, 6.574, 21.948], [8.154, 6.534, 23.904], [9.299, 8.229, 19.818], [2.567, 4.179, 19.285], [6.4, 1.325, 21.939], [4.653, 8.972, 23.951], [6.403, 7.826, 23.53], [7.015, 7.942, 15.062], [4.202, 4.331, 15.891], [9.902, 7.831, 23.527], [3.903, 6.744, 18.3], [9.822, 0.418, 18.154], [6.4, 2.577, 23.523], [8.154, 5.164, 22.431], [4.652, 6.532, 23.908], [7.12, 5.577, 17.354], [2.072, 4.934, 17.525], [4.066, 0.29, 16.841], [8.034, 7.116, 16.439], [3.078, 9.591, 14.429], [6.053, 3.092, 18.639], [9.07, 10.283, 11.642], [6.16, 6.198, 19.509], [5.378, 4.304, 11.638], [4.992, 7.971, 20.251], [2.307, 6.088, 10.925], [5.005, 8.341, 13.948], [8.907, 8.911, 16.761], [8.336, 9.316, 13.356], [7.113, 2.69, 16.16], [4.906, 2.348, 16.743], [0.631, 3.959, 14.857], [6.941, 2.323, 14.138], [3.832, 4.372, 13.061], [10.441, 1.469, 15.349], [5.047, 9.235, 18.301], [8.754, 3.054, 14.047], [9.788, 3.885, 17.348], [6.232, 4.367, 13.887]]}, "structure_after_r2SCAN": {"cell_angstrom": [10.5, 10.5, 29.0], "elements": "O Si O Si O O O O O O Si O Si O O O O Si O Si O O O Si O O Si O O O O Si Si Si O O Si O Si O O O O O O O Si Si Si O Si O Si Si O Si O O O O Si O Si Si O O O O O O Si O O Hf O O O O O O O Hf O O Hf O O Hf Hf Hf Hf O O O O O Hf O O O O O Hf O Hf Hf Hf O Hf O Hf Hf O O O Hf O Hf Hf O O O O Hf O O O O O O Hf O O Hf O O Hf O O Hf Hf O O O O Ta O O O Y Y O O Y O Y O Y O Ta O O Y O O O", "tags": "1000110001011011010110111001100111110001110011100010011110000100000001001121121222111222111222112121122121211221121121122122122221122211211222111111111111111111111111", "positions_angstrom": [[0.343, 2.245, 12.787], [8.499, 0.38, 6.265], [6.005, 5.307, 7.857], [9.253, 5.872, 6.8], [4.474, 4.086, 9.678], [4.043, 8.658, 16.159], [2.183, 1.842, 8.046], [8.112, 10.235, 7.708], [0.698, 2.908, 6.125], [6.175, 9.111, 9.344], [9.8, 2.844, 6.972], [10.26, 6.522, 10.362], [0.976, 1.734, 9.122], [5.594, 0.103, 7.239], [0.132, 4.557, 11.812], [7.002, 3.673, 9.741], [1.512, 9.627, 7.714], [6.311, 8.068, 10.586], [10.091, 1.973, 8.309], [9.159, 7.373, 9.591], [4.572, 6.634, 14.544], [7.318, 10.379, 5.253], [6.935, 1.083, 9.56], [3.341, 7.383, 10.898], [6.65, 2.439, 11.944], [7.854, 5.862, 5.968], [1.434, 7.113, 5.951], [0.775, 9.156, 11.775], [6.379, 8.732, 12.08], [1.994, 0.681, 5.685], [9.397, 4.352, 7.339], [10.275, 2.902, 14.181], [10.287, 9.882, 10.726], [0.01, 3.022, 11.405], [3.297, 8.109, 12.352], [4.98, 7.022, 10.674], [5.011, 2.874, 6.05], [5.503, 6.865, 5.75], [4.252, 7.87, 5.758], [7.687, 7.224, 10.336], [1.653, 7.123, 15.376], [0.776, 0.394, 9.961], [9.069, 6.907, 8.063], [4.816, 9.271, 5.042], [9.684, 8.884, 9.594], [2.893, 8.346, 9.664], [4.691, 4.998, 14.265], [2.5, 8.381, 8.106], [2.096, 2.129, 6.441], [8.59, 2.023, 6.243], [3.06, 9.97, 15.887], [5.71, 4.23, 5.469], [5.738, 3.947, 8.733], [0.769, 5.988, 11.5], [10.288, 9.402, 14.345], [7.495, 2.287, 10.516], [0.695, 6.768, 12.898], [1.685, 7.072, 7.57], [0.053, 6.23, 5.832], [9.991, 10.393, 5.959], [1.025, 9.971, 6.184], [9.056, 2.566, 10.818], [6.66, 10.376, 8.42], [6.28, 5.552, 6.256], [3.852, 8.416, 7.224], [5.303, 1.534, 5.168], [3.381, 3.003, 6.016], [5.571, 2.79, 7.595], [1.128, 8.597, 5.356], [1.142, 2.864, 10.256], [5.718, 0.02, 5.615], [2.946, 6.941, 5.265], [8.28, 2.998, 19.241], [6.486, 1.928, 19.611], [6.298, 9.725, 21.932], [2.825, 9.664, 19.012], [0.935, 0.556, 20.162], [6.296, 4.478, 21.933], [5.107, 2.166, 14.484], [8.049, 4.152, 23.744], [8.048, 9.403, 23.745], [4.546, 5.592, 22.227], [1.595, 9.909, 16.538], [7.431, 0.663, 14.119], [10.318, 10.498, 16.058], [9.797, 9.726, 21.928], [1.055, 1.71, 23.692], [8.047, 10.841, 22.218], [9.743, 6.784, 19.515], [1.403, 8.491, 13.473], [7.781, 4.025, 17.479], [9.8, 1.751, 21.737], [4.549, 1.71, 23.691], [2.794, 4.479, 21.934], [6.853, 8.332, 18.089], [9.053, 6.517, 15.121], [4.549, 10.84, 22.219], [4.65, 0.81, 20.034], [1.045, 4.15, 23.752], [1.078, 3.16, 19.621], [8.122, 0.623, 20.145], [6.298, 7.002, 21.742], [2.797, 8.256, 23.323], [4.143, 5.488, 20.06], [2.797, 3.003, 23.319], [3.314, 6.564, 16.234], [9.798, 3.005, 23.32], [9.666, 6.866, 17.546], [9.972, 1.948, 19.62], [1.043, 9.403, 23.746], [1.047, 5.59, 22.226], [8.25, 9.857, 18.486], [6.534, 0.617, 18.106], [2.8, 1.756, 21.731], [3.297, 2.793, 18.43], [3.038, 7.83, 19.804], [4.543, 4.15, 23.747], [0.18, 5.599, 16.018], [2.727, 1.212, 19.547], [9.8, 4.475, 21.932], [8.04, 1.713, 23.689], [1.204, 6.099, 19.954], [1.054, 6.962, 23.695], [1.046, 10.842, 22.218], [8.071, 5.825, 20.004], [2.802, 7.006, 21.739], [2.796, 9.73, 21.937], [9.797, 7.002, 21.742], [8.049, 6.962, 23.697], [9.337, 8.648, 19.562], [2.465, 4.556, 19.065], [6.296, 1.752, 21.733], [4.549, 9.4, 23.745], [6.298, 8.254, 23.324], [6.914, 8.229, 14.947], [4.164, 4.616, 15.79], [9.798, 8.258, 23.321], [3.79, 7.059, 18.112], [9.721, 0.76, 17.968], [6.295, 3.005, 23.317], [8.049, 5.592, 22.224], [4.548, 6.959, 23.701], [7.013, 5.903, 17.179], [1.948, 5.284, 17.3], [3.894, 0.597, 16.704], [7.955, 7.42, 16.292], [2.963, 9.852, 14.272], [5.936, 3.466, 18.469], [9.01, 10.409, 11.542], [6.042, 6.538, 19.314], [5.24, 4.273, 11.598], [4.854, 8.316, 20.051], [2.315, 6.119, 10.915], [4.935, 8.634, 13.816], [8.777, 9.234, 16.599], [8.3, 9.449, 13.256], [7.04, 2.915, 16.036], [4.812, 2.615, 16.588], [0.562, 4.215, 14.699], [6.908, 2.458, 14.046], [3.75, 4.649, 13.023], [10.445, 1.739, 15.296], [4.953, 9.566, 18.128], [8.709, 3.224, 13.933], [9.671, 4.247, 17.13], [6.18, 4.539, 13.783]]}, "run_times": ["melt and quench of 2 cells with the learned potential PET-MAD, 64 runs (166 atoms): 3,038 to 5,411 s each on 4 vCPUs (AMD EPYC).", "r²SCAN relaxation, 128 runs (166 atoms): 117 to 782 s each on 16 vCPUs (AMD EPYC, Intel Xeon).", "HSE06 single point, 4 runs (166 atoms): 373 to 841 s each on 16 vCPUs (AMD EPYC, Intel Xeon)."]}